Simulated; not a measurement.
{"property": "binding of a point defect to a dislocation", "host": "GaAs", "host_structure": "zinc-blende", "dislocation": "30° Shockley partial", "burgers_vector": "1/6⟨112⟩, 2.31 Å long", "line": "⟨110⟩", "glide_plane": "{111}", "core": "Ga core", "form": "glide set, with its core atoms paired along the line", "defect": "Cd in place of Ga", "series": ["Substitutes for Ga, and its vacancy, at the 30° Shockley partial (Ga core) in GaAs, by defect", "Cd in place of Ga at the dislocations of GaAs, by dislocation"], "definition": "The defect's energy in the perfect crystal less that at its best place found at the core, each over the same cell without it, so that a positive value means attraction. The defect is defined by the atoms added and removed, and may take any shape. The main value has the Fermi level at the middle of each method's own gap, and on each side the charge that HSE06 makes stable there, among those found. The cores' own bands keep their filling.", "cell": "A periodic cell of 576 atoms, 16.0 Å long along the line, has two straight dislocations of opposite sign, joined by a ribbon of intrinsic stacking fault. Each lies 19 Å from the nearest other, and the cell was strained to cancel its mean stress, except along the line. The two cores are chemically unlike, and can carry opposite charges, which shifts each one's electrostatic potential. One dislocation takes the defect.", "method": "Plane-wave PAW DFT in our DFT code, at 0 K, with no vibrations or spin–orbit coupling. Every run has a cutoff of 330 eV (the middle of its fade, and below the program's default for many elements), with our DFT code's larger frozen core for As, and Gaussian smearing of 0.01 eV. r²SCAN relaxed the structures, at its own lattice. The values in HSE06 and a dielectric-dependent r²SCAN hybrid (8.6% exact exchange, which is 1/ε∞ in r²SCAN) are single points on those. Each supercell's energy follows our DFT code's search for lower electronic states, magnetic ones included. The reference is a perfect supercell of 576 atoms with the same length along the line. Forces are under 0.02 eV/Å, at the k-point (¼, ¼, ¼). Charged cells have Kumagai and Oba's correction, with r²SCAN's static permittivity (a mean of 13.7), and the two cells are aligned by the potential at the atoms farthest from the cores. A charge counts only where our own test finds its carriers bound to the defect, and not spread through the cell or along a core. A carrier that only a hybrid's own relaxation would trap is missed.", "search": "At the core the learned potential PET-MAD made 62 relaxations, from unlike sites and from random leaps. At each charge of the main search another learned potential relaxed 41 starts. DFT relaxed 22 structures: the lowest of those and some sites picked for their strain or bonding, and at other charges its own lowest and some with a bond opened. The perfect crystal was searched likewise, with 4 in DFT.", "known_errors": "This kind of calculation missed its small check against measurements. In Si, r²SCAN binds neutral O 44% and neutral B 90% more strongly than measured, and neutral Au 53% more weakly, though measurements average over sites. A weaker check of sites, mostly against images of nitride alloys, passed with 9 of 10: in eight cases in GaN, AlN and diamond (four from one experiment) r²SCAN puts the solute on the observed side of the core, as its size alone would, and in GaN it picks the dislocation that gathers more Al, but not the one that gathers more Mg. Binding energies in other hosts, and the charge levels, are unchecked. In 15 repeats, a cell with 1.8 times the atoms changed r²SCAN's binding by 0.025 eV (3%) on average, and by up to 0.08 eV (20%) for a charged dopant in GaAs. In 5, a longer line changed it by 0.016 eV (1%) on average. In 29 random cases, two searches from different seeds, one twice as wide and neither with exchanges of atoms, gave main values within 0.05 eV in 25. For a vacancy and an interstitial in SiC they differed by 0.6 and 0.7 eV (19 and 66%). In 6 cases the energy at some charge differed by over 0.1 eV, so the other charges and the levels are less sure. On 67 bindings in 14 semiconductors, r²SCAN in VASP differed by 0.024 eV (2%) on average, and at most by 0.18 eV (43%), for Cu in InP. That leaves out five in which VASP ended in another spin state, and those in which it gave no value. In 58 tests of r²SCAN, PBEsol and RPBE on small cells, these settings gave forces within 0.5% of those at 600 eV with the default cores.", "doubts": ["A charged defect's binding here includes the electrostatic potential of a charged line, which depends on the distance to the other core, and in a real crystal on its screening."], "charge": {"at_the_core": 1, "in_the_perfect_crystal": -1}, "binding_energy_eV": {"r²SCAN": 0.29, "HSE06": 0.39, "dielectric-dependent r²SCAN hybrid": 0.31}, "agreement": "All find attraction. They span 0.10 eV, or 30% of their mean size.", "by_charge": {"+3": {"r²SCAN at the core": "3 As at 2.52–2.53 Å, 0.0 μB, but not stable while the clean core is neutral, so the core itself may hold these carriers", "r²SCAN in the perfect crystal": "not calculated"}, "+2": {"r²SCAN at the core": "3 As at 2.51–2.53 Å, 1.0 μB, but not stable while the clean core is neutral, so the core itself may hold these carriers", "r²SCAN in the perfect crystal": "not calculated"}, "+1": {"r²SCAN at the core": "3 As at 2.51–2.53 Å, 0.0 μB", "r²SCAN in the perfect crystal": "leaves holes in a band"}, "0": {"r²SCAN at the core": "4 As at 2.59–2.62 Å, 1.0 μB", "r²SCAN in the perfect crystal": "leaves holes in a band"}, "−1": {"r²SCAN at the core": "4 As at 2.60–2.62 Å, 0.0 μB", "r²SCAN in the perfect crystal": "4 As at 2.58 Å, 0.0 μB", "binding_eV": {"r²SCAN": 0.22, "HSE06": 0.22}}}, "charge_levels": {"about": "Transitions between the charges that count, in eV above the perfect crystal's valence edge, so with no shallow, hydrogen-like ones. HSE06 has only the charges that r²SCAN makes stable in or near its gap, at the core or in the crystal. The core's are given only within the window in which the clean core stays neutral, as judged by the clean array's bands and by opening a bond to trap two carriers.", "r²SCAN": {"crystal's_gap": 0.96, "in_the_perfect_crystal": "none found", "window": [0.18, 0.88], "at_the_core": {"+1/−1": 0.51}, "binding_eV_with_the_Fermi_level_at_the_window's_ends": [0.89, 0.22]}, "HSE06": {"crystal's_gap": 1.36, "in_the_perfect_crystal": "none found", "window": [0.42, 1.27], "at_the_core": {"+1/−1": 0.77}, "binding_eV_with_the_Fermi_level_at_the_window's_ends": [0.91, 0.22]}}, "by_place": {"about": "r²SCAN's binding at each unlike place that it relaxed, with the charge −1 there and in the perfect crystal. It leaves out 4 where the defect didn't hold that charge or the other dislocation changed, which may be lower.", "columns": ["x from the core's middle (Å)", "y", "the clean site's volume (% over the crystal's)", "nearest atoms", "binding (eV)"], "rows": [[1.8, -2.7, 5.0, "4 As at 2.60–2.62 Å", 0.22], [1.8, -2.8, 4.0, "4 As at 2.60–2.63 Å", 0.2], [11.1, -9.4, 0.0, "4 As at 2.57–2.58 Å", 0.02, "between the dislocations"], [-1.0, 3.9, -4.7, "4 As at 2.54–2.59 Å", -0.45]]}, "structures_in_r²SCAN": {"about": "Of the main states. Atoms are given in Å from the guest, with z along the line, and at the core y normal to {111}. The crystal's nearest neighbours are 2.45 Å apart. A Löwdin charge depends on its basis, and suits only a comparison of the two places.", "clean_core": {"period_ang": 8.02, "in_8.02_ang_of_line": {"rings_of_3_4_5_or_7_atoms": {"5": 3}, "atoms_without_their_four_usual_neighbours": {"Ga bonded to 3 As and 1 Ga": 2}}, "shortest_and_longest_bonds_ang": {"Ga–As": [2.41, 2.56], "Ga–Ga": [2.48, 2.48]}, "least_and_greatest_bond_angle_deg": [88, 129]}, "at_the_core": {"ang_from_the_core's_middle": 0.7, "side": "the extra half-plane's (compressed)", "clean_site's_Voronoi_volume_percent_over_the_crystal's": -1.0, "clean_site's_neighbours": {"As": 3, "Ga": 1}, "electron's_potential_energy_at_the_clean_site_over_the_far_atoms'_eV": 0.65, "nearest_atoms": "3 As at 2.51–2.53 Å", "ang_off_its_site": 0.84, "host_atoms_that_moved_over_0.3_bonds": 1, "Lowdin_charge_e": 1.22, "moment_added_to_the_cell_muB": 0.0, "charge_correction_eV": 0.06, "atoms": ["Cd 0.00 0.00 0.00", "As -2.23 -1.08 0.41", "As 2.20 -1.09 -0.57", "As 0.00 2.53 -0.01", "Ga 3.19 -0.18 1.54", "Ga -3.30 -0.18 -1.62", "Ga 2.29 3.21 -0.20", "Ga -1.18 3.22 -1.97", "Ga -1.18 3.21 2.02", "Ga -1.88 -3.48 0.68", "Ga 1.83 -3.49 -0.87", "Ga 0.00 0.06 -4.07", "Ga -3.36 -0.18 2.34", "As 1.91 -0.96 3.52", "Ga 3.28 -0.15 -2.51", "As -2.09 -1.01 -3.62"]}, "in_the_perfect_crystal": {"nearest_atoms": "4 As at 2.58 Å", "ang_off_its_site": 0.0, "host_atoms_that_moved_over_0.3_bonds": 0, "Lowdin_charge_e": 1.29, "moment_added_to_the_cell_muB": 0.0, "charge_correction_eV": 0.06, "atoms": ["Cd 0.00 0.00 0.00", "As 1.22 -0.86 2.10", "As 1.22 -0.86 -2.10", "As 0.00 2.58 0.00", "As -2.43 -0.86 0.00", "Ga 0.03 -0.02 4.02", "Ga 0.03 -0.02 -4.02", "Ga -3.50 -0.02 -2.00", "Ga -3.50 -0.02 2.00", "Ga -1.15 3.31 2.00", "Ga -1.15 3.31 -2.00", "Ga 2.31 3.31 0.00", "Ga -2.35 -3.28 0.00", "Ga 3.48 -0.02 2.03", "Ga 3.48 -0.02 -2.03", "Ga 1.18 -3.28 2.03", "Ga 1.18 -3.28 -2.03"]}}, "run_times": ["r²SCAN relaxation of the host alone in the dipole's cell, with a search for lower electronic states, in our DFT code (576 atoms): 48 s on one H200.", "a search of a defect's sites and shapes, with the learned potential PET-MAD, 2 runs (576 atoms): 208 to 224 s each on 16 vCPUs (AMD EPYC).", "r²SCAN relaxation of the defect in the dipole's cell, with a search for lower electronic states, in our DFT code, 22 runs (576 atoms): 45 to 301 s each on one H100.", "relaxations with a learned potential, and not DFT, 8 runs (576 atoms): 4 to 13 s each on one shared H100.", "r²SCAN relaxation of the host after the guest has left, in the dipole's cell, with a search for lower electronic states, in our DFT code, 3 runs (576 atoms): 72 to 88 s each on one H100.", "HSE06 single point of the defect in the dipole's cell, with a search for lower electronic states, in our DFT code, 3 runs (576 atoms): 97 to 100 s each on one H100.", "HSE06 single point of the host alone in the dipole's cell, with a search for lower electronic states, in our DFT code (576 atoms): 93 s on one H100.", "r²SCAN relaxation of carriers that the clean core traps, in the dipole's cell, with a search for lower electronic states, in our DFT code, 2 runs (576 atoms): 45 to 261 s each on one H200.", "HSE06 single point of carriers that the clean core traps, in the dipole's cell, with a search for lower electronic states, in our DFT code (576 atoms): 93 s on one H200.", "dielectric-dependent r²SCAN hybrid single point of the defect in the dipole's cell, with a search for lower electronic states, in our DFT code (576 atoms): 127 s on one H100.", "dielectric-dependent r²SCAN hybrid single point of the host alone in the dipole's cell, with a search for lower electronic states, in our DFT code (576 atoms): 113 s on one H200.", "r²SCAN relaxation of the host alone in the perfect supercell, with a search for lower electronic states, in our DFT code (576 atoms): 41 s on one H100.", "r²SCAN relaxation of the defect in the perfect supercell, with a search for lower electronic states, in our DFT code, 4 runs (576 atoms): 44 to 88 s each on one H100.", "HSE06 single point of the defect in the perfect supercell, with a search for lower electronic states, in our DFT code (576 atoms): 101 s on one H100.", "HSE06 single point of the host alone in the perfect supercell, with a search for lower electronic states, in our DFT code (576 atoms): 87 s on one H200.", "dielectric-dependent r²SCAN hybrid single point of the defect in the perfect supercell, with a search for lower electronic states, in our DFT code (576 atoms): 128 s on one H100.", "dielectric-dependent r²SCAN hybrid single point of the host alone in the perfect supercell, with a search for lower electronic states, in our DFT code (576 atoms): 114 s on one H200."]}